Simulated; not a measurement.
{"material": "Zn₀.₅₆₂₅Mg₀.₄₃₇₅S₀.₁₈₇₅Se₀.₈₁₂₅/GaAs₀.₁₈₇₅P₀.₇₅Sb₀.₀₆₂₅ on Ge(110)", "family": "junctions between semiconductors of different families", "design": {"substrate": "Ge", "face": "110", "first": "Zn0.5625Mg0.4375S0.1875Se0.8125", "second": "GaAs0.1875P0.75Sb0.0625"}, "junction": "Zn₀.₅₆₂₅Mg₀.₄₃₇₅S₀.₁₈₇₅Se₀.₈₁₂₅/GaAs₀.₁₈₇₅P₀.₇₅Sb₀.₀₆₂₅ on Ge(110)", "substrate": "Ge", "face": "110", "method": "VASP. Each layer is strained to the substrate's lattice and relaxed in r²SCAN+rVV10. Its band edges are HSE06's, plus the shift that spin–orbit coupling gives the valence edge in r²SCAN. A superlattice of the two, relaxed in r²SCAN, lines them up. An alloy's conduction edge is the centre of its lowest unfolded valley. Its valence edge comes from the centre of its cell's three top levels, split again by the standard three-band formula, with its parents' calculated splitting under this strain and the cell's own strength of spin–orbit coupling.", "check_against_measurements": {"summary": "Against 14 measured junctions between families, the barrier for holes missed by 0.38 eV on average and by up to 0.75. Ten have germanium or its tin alloy as one side, six of them from one laboratory, and all ten steps came out too large in size. Only two join a III–V to a II–VI, and both came out about 0.2 eV too small. The other two, with silicon and copper chloride, came out 0.6 eV too small, and silicon-rich layers were left out of these rules after that was seen. Ten were measured on (001), where the offset depends on the interface's make-up, and all were calculated on (110). Barriers for electrons missed by 0.34 on average, their changes were no better than predicting none, and the gaps weren't scored.", "properties": {"barrier for holes": {"bar": "missed, with values 0.38 eV off on average against a bar of 0.34, though its error in a change is 0.17 where predicting no change has 0.49", "least_change_taken_as_resolved": "0.65 eV"}}, "failed": {"barrier for electrons": "an error in a change of 0.34 eV, against a bar of 0.17 and 0.33 for predicting no change"}}, "limits": "The atoms are at rest and the interfaces abrupt. Each layer is taken as coherent and uniform, whether or not it could be grown so. This method's gaps are mostly too small, by up to about 0.3 eV in cubic III–V compounds, 0.5 in cubic II–VI ones and 0.9 in ZnO, so it can close a narrow gap that is really open. Real interfaces between families mix and dope each other, which is left out. Against the centre of the top levels in cells of 256 atoms, in r²SCAN without spin–orbit coupling, an alloy's valence edge was mostly within 0.04 eV, but up to 0.12 too low in alloys of very unlike anions, whose highest, partly localised level lay up to 0.18 above it. The small cell also mixes the valleys, so the conduction edge can lie 0.3 eV above the cell's lowest level, and is then uncertain by about 0.1.", "definition": "A barrier is the step in energy that a carrier meets in passing from the first layer into the second, as the mean of the superlattice's two interfaces. For electrons it is the second layer's conduction edge less the first's, and for holes the first layer's valence edge less the second's.", "barriers_eV": {"HSE06": {"electrons": -0.076, "holes": -1.28}, "HSE06 with spin–orbit coupling": {"electrons": -0.076, "holes": -1.224}}, "alignment_as_calculated": "of type I, with both carriers in the second layer, though its smaller barrier is near enough to zero for the method's error to change the type", "first_layer": {"material": "Zn0.5625Mg0.4375S0.1875Se0.8125", "cell": "one special quasirandom structure of 32 atoms", "unstrained_a_by_Vegards_law_A": 5.72, "mean_strain_in_plane_percent": -1.22, "strain_along_growth_axis_percent": 1.16, "mean_tensile_stress_in_plane_GPa": -1.2, "mean_bond_lengths_A": {"Mg–S": 2.452, "Mg–Se": 2.536, "Zn–S": 2.346, "Zn–Se": 2.447}, "band_gap_eV": {"HSE06": 2.984, "HSE06 with spin–orbit coupling": 2.894}, "HSE06_valleys_above_conduction_edge_eV": {"Γ": [0.0], "X": [0.98, 0.99, 0.89], "Δ": [1.14, 1.14, 1.07], "L": [1.38, 1.4, 1.3, 1.29]}, "splitting_of_top_two_valence_bands_from_its_parents_under_this_strain_eV": 0.076, "small_cells_own_highest_level_above_the_valence_edge_eV": -0.008, "structure_before_relaxing": {"cell_A": [[7.99, 0.0, 0.0], [0.0, 11.3, 0.0], [0.0, 0.0, 8.149]], "symbols": ["Zn", "Se", "Zn", "Se", "Zn", "Se", "Zn", "Se", "Zn", "Se", "Mg", "Se", "Mg", "Se", "Zn", "Se", "Zn", "Se", "Mg", "S", "Mg", "Se", "Zn", "Se", "Mg", "Se", "Mg", "S", "Mg", "Se", "Zn", "S"], "positions_A": [[0.0, 0.0, 1.019], [0.0, 1.412, 3.056], [1.998, 2.825, 3.056], [1.998, 4.238, 1.019], [0.0, 0.0, 5.093], [0.0, 1.412, 7.131], [1.998, 2.825, 7.131], [1.998, 4.238, 5.093], [0.0, 5.65, 1.019], [0.0, 7.062, 3.056], [1.998, 8.475, 3.056], [1.998, 9.888, 1.019], [0.0, 5.65, 5.093], [0.0, 7.062, 7.131], [1.998, 8.475, 7.131], [1.998, 9.888, 5.093], [3.995, 0.0, 1.019], [3.995, 1.412, 3.056], [5.993, 2.825, 3.056], [5.993, 4.238, 1.019], [3.995, 0.0, 5.093], [3.995, 1.412, 7.131], [5.993, 2.825, 7.131], [5.993, 4.238, 5.093], [3.995, 5.65, 1.019], [3.995, 7.062, 3.056], [5.993, 8.475, 3.056], [5.993, 9.888, 1.019], [3.995, 5.65, 5.093], [3.995, 7.062, 7.131], [5.993, 8.475, 7.131], [5.993, 9.888, 5.093]]}, "structure_after_relaxing": {"cell_A": [[7.99, 0.0, 0.0], [0.0, 11.3, 0.0], [0.0, 0.0, 8.183]], "symbols": ["Zn", "Se", "Zn", "Se", "Zn", "Se", "Zn", "Se", "Zn", "Se", "Mg", "Se", "Mg", "Se", "Zn", "Se", "Zn", "Se", "Mg", "S", "Mg", "Se", "Zn", "Se", "Mg", "Se", "Mg", "S", "Mg", "Se", "Zn", "S"], "positions_A": [[-0.059, -0.018, 0.983], [0.001, 1.289, 3.062], [1.969, 2.732, 3.043], [1.941, 4.164, 1.025], [-0.073, -0.012, 5.153], [-0.033, 1.387, 7.168], [1.973, 2.772, 7.186], [2.003, 4.09, 5.111], [-0.041, 5.601, 0.997], [-0.035, 6.997, 3.004], [1.981, 8.506, 3.037], [1.997, 9.958, 0.959], [0.007, 5.655, 5.162], [-0.028, 7.12, 7.25], [1.97, 8.517, 7.192], [1.924, 9.885, 5.176], [4.055, -0.013, 0.989], [3.975, 1.344, 3.014], [6.003, 2.862, 2.977], [6.056, 4.23, 0.951], [4.052, -0.026, 5.171], [4.026, 1.454, 7.239], [6.017, 2.862, 7.245], [5.99, 4.146, 5.175], [4.053, 5.621, 0.967], [4.047, 7.083, 3.031], [6.031, 8.648, 3.052], [5.994, 9.958, 0.956], [3.994, 5.674, 5.117], [4.021, 7.197, 7.154], [6.02, 8.632, 7.191], [6.053, 9.884, 5.189]]}}, "second_layer": {"material": "GaAs0.1875P0.75Sb0.0625", "cell": "one special quasirandom structure of 32 atoms", "unstrained_a_by_Vegards_law_A": 5.518, "mean_strain_in_plane_percent": 2.39, "strain_along_growth_axis_percent": -1.12, "mean_tensile_stress_in_plane_GPa": 4.2, "mean_bond_lengths_A": {"Ga–As": 2.461, "Ga–P": 2.397, "Ga–Sb": 2.576}, "band_gap_eV": {"HSE06": 1.628, "HSE06 with spin–orbit coupling": 1.594}, "HSE06_valleys_above_conduction_edge_eV": {"L": [0.0, 0.0, 0.33, 0.34], "Γ": [0.03], "X": [0.27, 0.28, 0.2], "Δ": [0.22, 0.22, 0.24]}, "splitting_of_top_two_valence_bands_from_its_parents_under_this_strain_eV": 0.21, "small_cells_own_highest_level_above_the_valence_edge_eV": -0.004, "structure_before_relaxing": {"cell_A": [[7.99, 0.0, 0.0], [0.0, 11.3, 0.0], [0.0, 0.0, 7.694]], "symbols": ["Ga", "As", "Ga", "As", "Ga", "P", "Ga", "P", "Ga", "As", "Ga", "P", "Ga", "P", "Ga", "P", "Ga", "Sb", "Ga", "P", "Ga", "P", "Ga", "P", "Ga", "P", "Ga", "P", "Ga", "P", "Ga", "P"], "positions_A": [[0.0, 0.0, 0.962], [0.0, 1.412, 2.885], [1.998, 2.825, 2.885], [1.998, 4.238, 0.962], [0.0, 0.0, 4.809], [0.0, 1.412, 6.732], [1.998, 2.825, 6.732], [1.998, 4.238, 4.809], [0.0, 5.65, 0.962], [0.0, 7.062, 2.885], [1.998, 8.475, 2.885], [1.998, 9.888, 0.962], [0.0, 5.65, 4.809], [0.0, 7.062, 6.732], [1.998, 8.475, 6.732], [1.998, 9.888, 4.809], [3.995, 0.0, 0.962], [3.995, 1.412, 2.885], [5.993, 2.825, 2.885], [5.993, 4.238, 0.962], [3.995, 0.0, 4.809], [3.995, 1.412, 6.732], [5.993, 2.825, 6.732], [5.993, 4.238, 4.809], [3.995, 5.65, 0.962], [3.995, 7.062, 2.885], [5.993, 8.475, 2.885], [5.993, 9.888, 0.962], [3.995, 5.65, 4.809], [3.995, 7.062, 6.732], [5.993, 8.475, 6.732], [5.993, 9.888, 4.809]]}, "structure_after_relaxing": {"cell_A": [[7.99, 0.0, 0.0], [0.0, 11.3, 0.0], [0.0, 0.0, 7.716]], "symbols": ["Ga", "As", "Ga", "As", "Ga", "P", "Ga", "P", "Ga", "As", "Ga", "P", "Ga", "P", "Ga", "P", "Ga", "Sb", "Ga", "P", "Ga", "P", "Ga", "P", "Ga", "P", "Ga", "P", "Ga", "P", "Ga", "P"], "positions_A": [[0.0, -0.044, 0.916], [-0.011, 1.419, 2.9], [1.908, 2.929, 2.942], [1.989, 4.287, 0.928], [-0.007, -0.055, 4.869], [-0.006, 1.406, 6.744], [2.003, 2.761, 6.713], [1.988, 4.284, 4.869], [-0.045, 5.674, 0.899], [-0.006, 7.086, 2.902], [2.043, 8.495, 2.892], [1.993, 9.861, 0.928], [-0.001, 5.637, 4.89], [-0.008, 7.09, 6.744], [1.986, 8.423, 6.752], [1.993, 9.86, 4.857], [3.994, -0.115, 0.834], [4.0, 1.422, 2.897], [6.075, 2.966, 2.894], [6.003, 4.284, 0.925], [4.002, -0.125, 4.947], [4.002, 1.398, 6.742], [5.989, 2.799, 6.748], [6.003, 4.284, 4.861], [4.041, 5.689, 0.956], [4.004, 7.084, 2.901], [5.95, 8.504, 2.9], [5.998, 9.862, 0.929], [3.998, 5.657, 4.834], [4.004, 7.084, 6.746], [6.005, 8.433, 6.744], [5.998, 9.862, 4.857]]}}, "superlattice_before_relaxing": {"cell_A": [[7.99, 0.0, 0.0], [0.0, 11.3, 0.0], [0.0, 0.0, 31.798]], "symbols": ["Zn", "Se", "Zn", "Se", "Zn", "Se", "Zn", "Se", "Zn", "Se", "Mg", "Se", "Mg", "Se", "Zn", "Se", "Zn", "Se", "Mg", "S", "Mg", "Se", "Zn", "Se", "Mg", "Se", "Mg", "S", "Mg", "Se", "Zn", "S", "Zn", "Se", "Zn", "Se", "Zn", "Se", "Zn", "Se", "Zn", "Se", "Mg", "Se", "Mg", "Se", "Zn", "Se", "Zn", "Se", "Mg", "S", "Mg", "Se", "Zn", "Se", "Mg", "Se", "Mg", "S", "Mg", "Se", "Zn", "S", "Ga", "As", "Ga", "As", "Ga", "P", "Ga", "P", "Ga", "As", "Ga", "P", "Ga", "P", "Ga", "P", "Ga", "Sb", "Ga", "P", "Ga", "P", "Ga", "P", "Ga", "P", "Ga", "P", "Ga", "P", "Ga", "P", "Ga", "As", "Ga", "As", "Ga", "P", "Ga", "P", "Ga", "As", "Ga", "P", "Ga", "P", "Ga", "P", "Ga", "Sb", "Ga", "P", "Ga", "P", "Ga", "P", "Ga", "P", "Ga", "P", "Ga", "P", "Ga", "P"], "positions_A": [[7.931, 11.282, 0.983], [0.001, 1.289, 3.062], [1.969, 2.732, 3.043], [1.941, 4.164, 1.025], [7.917, 11.288, 5.153], [7.957, 1.387, 7.168], [1.973, 2.772, 7.186], [2.003, 4.09, 5.111], [7.949, 5.601, 0.997], [7.955, 6.997, 3.004], [1.981, 8.506, 3.037], [1.997, 9.958, 0.959], [0.007, 5.655, 5.162], [7.962, 7.12, 7.25], [1.97, 8.517, 7.192], [1.924, 9.885, 5.176], [4.055, 11.287, 0.989], [3.975, 1.344, 3.014], [6.003, 2.862, 2.977], [6.056, 4.23, 0.951], [4.052, 11.274, 5.171], [4.026, 1.454, 7.239], [6.017, 2.862, 7.245], [5.99, 4.146, 5.175], [4.053, 5.621, 0.967], [4.047, 7.083, 3.031], [6.031, 8.648, 3.052], [5.994, 9.958, 0.956], [3.994, 5.674, 5.117], [4.021, 7.197, 7.154], [6.02, 8.632, 7.191], [6.053, 9.884, 5.189], [7.931, 11.282, 9.166], [0.001, 1.289, 11.245], [1.969, 2.732, 11.226], [1.941, 4.164, 9.208], [7.917, 11.288, 13.336], [7.957, 1.387, 15.351], [1.973, 2.772, 15.369], [2.003, 4.09, 13.293], [7.949, 5.601, 9.18], [7.955, 6.997, 11.187], [1.981, 8.506, 11.22], [1.997, 9.958, 9.141], [0.007, 5.655, 13.345], [7.962, 7.12, 15.433], [1.97, 8.517, 15.374], [1.924, 9.885, 13.359], [4.055, 11.287, 9.172], [3.975, 1.344, 11.197], [6.003, 2.862, 11.159], [6.056, 4.23, 9.134], [4.052, 11.274, 13.354], [4.026, 1.454, 15.422], [6.017, 2.862, 15.428], [5.99, 4.146, 13.357], [4.053, 5.621, 9.15], [4.047, 7.083, 11.214], [6.031, 8.648, 11.235], [5.994, 9.958, 9.139], [3.994, 5.674, 13.3], [4.021, 7.197, 15.337], [6.02, 8.632, 15.374], [6.053, 9.884, 13.372], [0.0, 11.256, 17.282], [7.979, 1.419, 19.266], [1.908, 2.929, 19.308], [1.989, 4.287, 17.293], [7.983, 11.245, 21.235], [7.985, 1.406, 23.109], [2.003, 2.761, 23.079], [1.988, 4.284, 21.235], [7.945, 5.674, 17.265], [7.984, 7.086, 19.268], [2.043, 8.495, 19.258], [1.993, 9.861, 17.294], [7.989, 5.637, 21.256], [7.983, 7.09, 23.109], [1.986, 8.423, 23.117], [1.993, 9.86, 21.223], [3.994, 11.185, 17.2], [4.0, 1.422, 19.263], [6.075, 2.966, 19.26], [6.003, 4.284, 17.29], [4.002, 11.175, 21.313], [4.002, 1.398, 23.108], [5.989, 2.799, 23.114], [6.003, 4.284, 21.227], [4.041, 5.689, 17.322], [4.004, 7.084, 19.266], [5.95, 8.504, 19.265], [5.998, 9.862, 17.294], [3.998, 5.657, 21.2], [4.004, 7.084, 23.112], [6.005, 8.433, 23.11], [5.998, 9.862, 21.223], [0.0, 11.256, 24.998], [7.979, 1.419, 26.982], [1.908, 2.929, 27.024], [1.989, 4.287, 25.01], [7.983, 11.245, 28.951], [7.985, 1.406, 30.825], [2.003, 2.761, 30.795], [1.988, 4.284, 28.951], [7.945, 5.674, 24.981], [7.984, 7.086, 26.984], [2.043, 8.495, 26.974], [1.993, 9.861, 25.01], [7.989, 5.637, 28.972], [7.983, 7.09, 30.826], [1.986, 8.423, 30.834], [1.993, 9.86, 28.939], [3.994, 11.185, 24.916], [4.0, 1.422, 26.979], [6.075, 2.966, 26.976], [6.003, 4.284, 25.007], [4.002, 11.175, 29.029], [4.002, 1.398, 30.824], [5.989, 2.799, 30.83], [6.003, 4.284, 28.943], [4.041, 5.689, 25.038], [4.004, 7.084, 26.983], [5.95, 8.504, 26.982], [5.998, 9.862, 25.011], [3.998, 5.657, 28.916], [4.004, 7.084, 30.828], [6.005, 8.433, 30.826], [5.998, 9.862, 28.939]]}, "superlattice_after_relaxing": {"cell_A": [[7.99, 0.0, 0.0], [0.0, 11.3, 0.0], [0.0, 0.0, 31.798]], "symbols": ["Zn", "Se", "Zn", "Se", "Zn", "Se", "Zn", "Se", "Zn", "Se", "Mg", "Se", "Mg", "Se", "Zn", "Se", "Zn", "Se", "Mg", "S", "Mg", "Se", "Zn", "Se", "Mg", "Se", "Mg", "S", "Mg", "Se", "Zn", "S", "Zn", "Se", "Zn", "Se", "Zn", "Se", "Zn", "Se", "Zn", "Se", "Mg", "Se", "Mg", "Se", "Zn", "Se", "Zn", "Se", "Mg", "S", "Mg", "Se", "Zn", "Se", "Mg", "Se", "Mg", "S", "Mg", "Se", "Zn", "S", "Ga", "As", "Ga", "As", "Ga", "P", "Ga", "P", "Ga", "As", "Ga", "P", "Ga", "P", "Ga", "P", "Ga", "Sb", "Ga", "P", "Ga", "P", "Ga", "P", "Ga", "P", "Ga", "P", "Ga", "P", "Ga", "P", "Ga", "As", "Ga", "As", "Ga", "P", "Ga", "P", "Ga", "As", "Ga", "P", "Ga", "P", "Ga", "P", "Ga", "Sb", "Ga", "P", "Ga", "P", "Ga", "P", "Ga", "P", "Ga", "P", "Ga", "P", "Ga", "P"], "positions_A": [[7.922, 11.312, 0.87], [0.005, 1.184, 3.052], [1.969, 2.63, 3.054], [1.932, 4.106, 1.057], [7.919, 11.19, 5.148], [7.959, 1.301, 7.159], [1.972, 2.697, 7.17], [1.997, 4.015, 5.096], [7.945, 5.621, 0.893], [7.945, 6.925, 2.982], [1.969, 8.433, 3.006], [2.0, 9.909, 0.916], [0.003, 5.576, 5.124], [7.964, 7.031, 7.214], [1.973, 8.426, 7.177], [1.934, 9.796, 5.156], [4.067, 11.319, 0.904], [3.989, 1.264, 3.013], [6.025, 2.774, 2.956], [6.064, 4.148, 0.91], [4.055, 11.199, 5.158], [4.023, 1.375, 7.217], [6.018, 2.781, 7.227], [5.99, 4.067, 5.148], [4.056, 5.571, 0.954], [4.038, 7.006, 3.041], [6.024, 8.574, 3.034], [5.993, 9.893, 0.928], [3.988, 5.588, 5.129], [4.022, 7.101, 7.167], [6.018, 8.536, 7.171], [6.046, 9.798, 5.173], [7.937, 11.187, 9.154], [0.007, 1.2, 11.232], [1.971, 2.647, 11.175], [1.939, 4.096, 9.179], [7.924, 11.191, 13.326], [7.961, 1.339, 15.343], [1.982, 2.793, 15.384], [1.999, 3.994, 13.235], [7.941, 5.527, 9.15], [7.948, 6.918, 11.157], [1.976, 8.415, 11.227], [2.001, 9.857, 9.138], [0.003, 5.539, 13.279], [7.974, 7.087, 15.315], [1.97, 8.533, 15.479], [1.94, 9.798, 13.367], [4.056, 11.194, 9.138], [3.986, 1.276, 11.143], [6.02, 2.782, 11.14], [6.051, 4.152, 9.12], [4.055, 11.201, 13.273], [4.016, 1.382, 15.339], [5.998, 2.871, 15.517], [5.985, 4.04, 13.351], [4.052, 5.546, 9.177], [4.038, 6.985, 11.264], [6.019, 8.552, 11.203], [5.995, 9.865, 9.117], [3.985, 5.561, 13.353], [4.009, 7.117, 15.392], [6.02, 8.596, 15.368], [6.044, 9.804, 13.321], [-0.005, 11.24, 17.39], [7.979, 1.516, 19.275], [1.906, 3.029, 19.297], [1.985, 4.347, 17.254], [7.984, 11.33, 21.242], [7.984, 1.488, 23.121], [2.003, 2.842, 23.098], [1.987, 4.361, 21.247], [7.948, 5.702, 17.351], [7.988, 7.175, 19.292], [2.044, 8.573, 19.293], [1.986, 9.915, 17.339], [7.99, 5.716, 21.277], [7.984, 7.173, 23.128], [1.987, 8.509, 23.134], [1.994, 9.946, 21.246], [3.996, 11.176, 17.284], [3.998, 1.519, 19.261], [6.074, 3.057, 19.285], [6.004, 4.365, 17.324], [4.002, 11.264, 21.318], [4.004, 1.481, 23.124], [5.99, 2.879, 23.133], [6.003, 4.366, 21.255], [4.035, 5.705, 17.432], [4.0, 7.167, 19.304], [5.949, 8.575, 19.275], [6.002, 9.907, 17.3], [3.997, 5.734, 21.229], [4.003, 7.17, 23.125], [6.005, 8.519, 23.123], [5.998, 9.945, 21.232], [0.001, 11.338, 25.01], [7.981, 1.503, 26.991], [1.912, 3.013, 27.061], [1.992, 4.366, 25.035], [7.985, 11.328, 28.959], [7.977, 1.465, 30.834], [1.995, 2.765, 30.766], [1.99, 4.377, 28.995], [7.947, 5.754, 25.002], [7.988, 7.168, 27.004], [2.046, 8.577, 26.975], [1.993, 9.947, 25.021], [7.987, 5.734, 29.006], [7.982, 7.123, 30.903], [1.99, 8.421, 30.74], [1.989, 9.946, 28.936], [3.996, 11.271, 24.939], [4.001, 1.495, 27.019], [6.073, 3.046, 26.987], [6.002, 4.367, 25.022], [4.002, 11.257, 29.091], [4.014, 1.48, 30.893], [6.0, 2.809, 30.729], [6.003, 4.385, 28.942], [4.042, 5.773, 25.042], [4.005, 7.167, 26.976], [5.951, 8.583, 27.001], [5.999, 9.946, 25.03], [4.001, 5.759, 28.916], [4.002, 7.155, 30.818], [6.0, 8.456, 30.792], [6.005, 9.948, 28.965]]}, "run_times": ["r²SCAN+rVV10 relaxation of a strained layer in VASP, 2 runs (32 atoms): 1,333 to 4,077 s each on 16 vCPUs (Intel Xeon).", "r²SCAN and HSE06 levels of a strained layer in VASP, 2 runs (32 atoms): 1,151 to 2,023 s each on 16 vCPUs (Intel Xeon).", "r²SCAN levels of a strained layer, without and with spin–orbit coupling, in VASP, 2 runs (32 atoms): 660 to 792 s each on 16 vCPUs (AMD EPYC).", "r²SCAN relaxation of the superlattice in VASP, 3 runs (128 atoms): 4,646 to 7,191 s each on 60 vCPUs (Intel Xeon)."]}